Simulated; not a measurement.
{"formula": "PdSb2", "space_group": "Pa-3", "property": "Seebeck coefficient against doping and temperature", "of": {"carriers": "electrons"}, "method": {"name": "Boltzmann equation at a constant relaxation time, on HSE06's bands with spin–orbit coupling, as our own script fitted them to its levels and r²SCAN's", "program": "The DFT code and BoltzTraP2 26.3.1", "known_error": "In our tests on five undoped semimetals at 300 K, it had the wrong sign in two, and missed the measured coefficients by 8 to 79 μV/K, while it gave another, Fe₂VAl, a false gap of about 1 eV. In later tests with the DFT code on ScAs and WSi₂, whose bands overlap by over 1 eV, it had the right signs, and missed their small coefficients by up to 7 μV/K. Our only test on a doped crystal whose bands overlap by over 0.1 eV in r²SCAN was Cu₃SbSe₄, which is really a semiconductor, and there it missed measured coefficients by up to 370 μV/K."}, "notes": ["BoltzTraP2 interpolated the bands from 571 k-points that symmetry leaves distinct, and misses further points near the edges by about 6 meV.", "Each mass is that of one parabolic band with as many electrons and the same conductivity or Seebeck coefficient. Those are of the electrons alone, and count the undoped crystal's own among them.", "While one sign of carrier conducts, the coefficient depends on how the relaxation time changes with energy, and not on its length. The second set of values has scattering in proportion to the density of states, which in doped crystals missed measurements by more, nearly always falling short, and sometimes had the wrong sign. Among undoped semimetals it had the measured sign in CoSi, NbP, NbAs, TaAs and ScAs, but on r²SCAN's bands not in Fe₂VAl.", "Doping only moves the Fermi level in the static crystal's bands, which is crude at 10²¹ per cm³. Phonon drag and polarons are left out, and whether the crystal can be so doped or so heated isn't calculated."], "caution": "Some of these results are doubtful; see the notes after them.", "values": {"net_doping_per_cm3": [1e+18, 1e+19, 1e+20, 1e+21], "seebeck_coefficient_microvolt_per_K": {"300 K": [21, 21, 21, 7], "600 K": [30, 30, 30, 9], "900 K": [30, 30, 28, 6]}, "seebeck_coefficient_with_scattering_by_density_of_states_microvolt_per_K": {"300 K": [7, 7, 6, -7], "600 K": [11, 11, 9, -12], "900 K": [11, 11, 9, -9]}, "conductivity_over_relaxation_time_1e18_per_ohm_m_s": {"300 K": [160, 160, 150, 130], "600 K": [160, 160, 160, 140], "900 K": [170, 170, 170, 150]}, "undoped_seebeck_coefficient_microvolt_per_K": {"300 K": 21, "600 K": 30, "900 K": 30}, "undoped_seebeck_coefficient_with_scattering_by_density_of_states_microvolt_per_K": {"300 K": 7, "600 K": 11, "900 K": 11}, "undoped_conductivity_over_relaxation_time_1e18_per_ohm_m_s": {"300 K": 160, "600 K": 160, "900 K": 170}, "undoped_carriers_of_each_sign_per_cm3": {"300 K": 7.5e+20, "600 K": 8.2e+20, "900 K": 9.2e+20}, "fermi_level_above_the_conduction_band_bottom_eV": {"300 K": [0.46, 0.46, 0.47, 0.56], "600 K": [0.46, 0.46, 0.47, 0.56], "900 K": [0.47, 0.47, 0.48, 0.57]}, "conductivity_mass_in_electron_masses": {"300 K": [0.33, 0.33, 0.34, 0.37], "600 K": [0.35, 0.35, 0.35, 0.38], "900 K": [0.36, 0.36, 0.37, 0.4]}, "seebeck_mass_in_electron_masses": {"300 K": [0.86, 0.86, 0.87, 1.0], "600 K": [0.91, 0.91, 0.92, 1.0], "900 K": [0.96, 0.96, 0.97, 1.1]}, "overlap_of_these_bands_eV": 0.68}, "structure": {"cell": {"a": 6.525}, "sites": [["Pd", "4a", 0, 0, 0], ["Sb", "8c", 0.3741, 0.3741, 0.3741]], "relaxed_in": "r²SCAN", "starting_structure": "a measured one from the Crystallography Open Database"}, "ground_state": {"method": "r²SCAN", "program": "dft", "energy_above_hull_meV_per_atom": 0, "magnetic_order": "none"}, "notes_on_the_results": {"notes": ["The bands are r²SCAN's, corrected by a fit to HSE06's own levels at 46 k-points. Near the edges the fit misses a point that is left out of it by about 7 meV, on average.", "The bands have an overlap of 0.68 eV, against an overlap of 0.60 eV in r²SCAN with spin–orbit coupling. A narrow gap or an overlap can change much with the method, and these results with it.", "Within 0.3 eV of their bottom, the conduction bands have minima at Γ (one valley), at a point near k = (0.12, 0, 0) (6 valleys, 0.03 eV higher), at R (one valley, shared by 3 bands, 0.15 eV higher), at R (one valley, 0.17 eV higher) and further off at other points. Here k is in the reciprocal axes of the conventional cell. Valleys with a barrier of under 15 meV between them count as one.", "If the real crystal has a gap, even HSE06 may leave it too narrow or closed, since the structure was relaxed without one, which can move the bonds that set it.", "The undoped crystal's own electrons and holes change the coefficient by 10 μV/K or more up to 10²¹ per cm³ at 300 K, up to 10²¹ at 600 K and up to 10²¹ at 900 K, and the second set's often at heavier doping and lower temperature too. Those values, of which some even have their sign reversed, hang on the overlap, and on giving electrons and holes the same relaxation time.", "The undoped values hang on the overlap, and the coefficient above all on the assumption that electrons and holes have the same relaxation time.", "No doping that was calculated gives the coefficient the carriers' own sign, so they have no power factor."]}, "run_times": {"this_property": ["r²SCAN+SOC single point with band energies, 14 runs (12 atoms, 250 k-points): from 17 s (bands at 4 k-points) to 47 s (bands at 62 k-points) on 16 vCPUs (AMD EPYC), summing to 8.0 min.", "Gaussian-process model of a hybrid's correction to the bands, 4 runs: 2 to 3 s each on 4 vCPUs (AMD EPYC), summing to 9 s.", "HSE06+SOC single point with band energies, 7 runs (12 atoms, 3×3×3 k-mesh, bands at 6 k-points, light settings): 78 to 95 s each on 32 vCPUs (AMD EPYC), summing to 10 min.", "BoltzTraP2, band interpolation and Boltzmann transport (12 atoms, 12 bands, 571 irreducible k-points): 8 s on 4 vCPUs (AMD EPYC).", "BoltzTraP2, band interpolation and search for valleys (12 atoms, 12 bands, 571 irreducible k-points): 7 s on 4 vCPUs (AMD EPYC).", "Together these used 7.7 vCPU-hours."]}}